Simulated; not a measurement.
{"formula": "Sr4RuO6", "space_group": "R-3c", "property": "vacancy", "of": {"defect": "Ru vacancy", "charge": 0}, "method": {"name": "r²SCAN supercell, relaxed in a fixed cell", "program": "dft", "known_error": "In 25 pure metals the vacancy's energy was 0.3 eV from the measured one on average and up to 1.1 eV off, and five vacancies other than O's in compounds with a gap were 0.2 to 1.1 eV too low; no alloy or metallic compound was checked, and of magnetic compounds only two oxides, whose O vacancies were 0.3 and 0.9 eV too high."}, "notes": ["Only the neutral defect was calculated, though in a crystal with a gap a charged one may cost less.", "The remaining notes are on the crystal's structure and ground state.", "r²SCAN can choose the wrong magnetic order, or give one to a crystal that really has none."], "caution": "The crystal's structure or ground state is in some doubt; see the notes after the results.", "structure": {"cell": {"a": 9.791, "c": 11.758}, "sites": [["Sr", "6a", 0, 0, 0.25], ["Sr", "18e", 0.3639, 0, 0.25], ["Ru", "6b", 0, 0, 0], ["O", "36f", 0.0275, 0.1842, 0.4018]], "relaxed_in": "r²SCAN", "starting_structure": "a calculated one from the Alexandria database"}, "values": {"formation_energy_with_its_atom_put_in_its_element_eV": null, "element_as": null, "change_of_net_moment_muB": null}, "ground_state": {"method": "r²SCAN", "program": "dft", "energy_above_hull_meV_per_atom": 0, "magnetic_order": "antiferromagnetic"}, "notes_on_the_results": {"notes": ["Its energy isn't settled. It changes the moments of atoms over 5.0 Å away by up to 0.4 μB, so the supercell has left the crystal's magnetic state. In a supercell of 88 atoms that repeats every 11.8 Å, the calculation gave 2.37 eV for the vacancy, against hcp Ru (space group P6_3/mmc). The cell's net moment changed by 6.00 μB. A lone vacancy's energy in this crystal may be very different, so nothing here counts as a value. A learned potential (PET-OMat) gave DFT its first guess. Four further starting structures for DFT had a new bond or two between the vacancy's anions. Those gave no clearly lower form.", "The remaining notes are on the crystal's structure and ground state.", "Without a U, the gap in r²SCAN of a compound with moments on an open d shell can be several times too narrow.", "The ground state leaves out spin–orbit coupling, which is strong on Ru, and can change or remove the moments, and with them the order and any gap."]}, "run_times": {"this_property": ["The learned potential PET-OMat, relaxations of a supercell with a vacancy (87 atoms, 1 defect position): 54 s on 16 vCPUs (AMD EPYC).", "r²SCAN relaxation in a fixed cell, 7 runs (2×2×2 k-mesh, spin-polarised): from 77 s (88 atoms, 5 steps) to 5.0 min (87 atoms, 12 steps) on 16 vCPUs (AMD EPYC), summing to 22 min.", "r²SCAN single point, 5 runs (spin-polarised): from 24 s (22 atoms, 128 k-points) to 87 s (87 atoms, 32 k-points) on 16 vCPUs, summing to 5.2 min.", "r²SCAN single point (22 atoms, 32 k-points, spin-polarised): 16 s on 4 vCPUs (AMD EPYC).", "Together these used 7.5 vCPU-hours.", "Its runs, timed or not, include those on the perfect crystal, but not any shared ones behind its element's energy."]}}